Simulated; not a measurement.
{"formula": "BaGeTeO6", "space_group": "P-6c2", "property": "surface energy and band edges", "of": {"face": "(1 0 -1 3)", "terminations": ["O, with TeO at 0.17 Å beneath it as cut", "O, with GeO at 0.17 Å, O at 0.31 Å and BaO at 0.45 Å beneath it as cut"]}, "method": {"name": "r²SCAN on a slab", "program": "dft"}, "notes": ["The cut breaks 6.6 Ba–O (2.69 Å), 3.3 Ge–O (1.91 Å) and 3.3 Te–O (1.93 Å) bonds per nm², for the two new faces together.", "The slab's two sides differ, so its energy and stress are their means, and any pair of numbers is in the order of the terminations.", "The slab is bare and stoichiometric. A learned potential (PET-OMat) chose its cut.", "The values leave out spin–orbit coupling.", "The remaining notes are on the crystal's structure and ground state.", "The gap in r²SCAN is typically 20 to 30% too narrow, by our tests."], "caution": "Some of these results are doubtful; see the notes after them.", "structure": {"cell": {"a": 5.109, "c": 11.669}, "sites": [["Ba", "2b", 0, 0, 0.25], ["Ge", "2c", "1/3", "2/3", 0], ["Te", "2e", "2/3", "1/3", 0], ["O", "12l", 0.0039, 0.3885, 0.093]], "relaxed_in": "r²SCAN", "starting_structure": "a calculated one from the Open Quantum Materials Database", "slab": {"atoms": 108, "thickness_A": 17.5, "surface_cell": {"a": 5.11, "b": 17.86, "gamma": 81.8}}}, "values": {"mean_surface_energy_J_per_m2": null, "ionisation_energy_eV": null, "electron_affinity_eV": null}, "ground_state": {"method": "r²SCAN", "program": "dft", "energy_above_hull_meV_per_atom": 0, "magnetic_order": "none"}, "notes_on_the_results": {"notes": ["As cut, the slab has an electric field inside, from a polar cut or from charge that passes between its sides, and it wasn't relaxed. Another termination of this face needn't have one. Such a field tilts a slab's levels, and makes its energy depend on its thickness. So its figures are unreliable, and none is given as a value."], "on_the_method": {"known_error": "None applies, since it gives no value."}}, "run_times": {"this_property": ["The learned potential PET-OMat, first guess at the structure, which DFT may not use (18 atoms): 10 s on 4 vCPUs (AMD EPYC).", "The learned potential PET-OMat, screening and relaxations of candidate slabs, 4 runs (at most 128 atoms): from 75 s (1 face) to 7.5 min (13 faces) on 16 vCPUs (Intel Xeon), summing to 13 min.", "r²SCAN single point, 17 runs: from 34 s (54 atoms, 8 k-points, cell with vacuum) to 8.7 min (108 atoms, 44 k-points, cell with vacuum) on 16 vCPUs (AMD EPYC), summing to 55 min.", "r²SCAN single point, 7 runs: from 22 s (18 atoms, 48 k-points) to 70 s (36 atoms, 12 k-points, cell with vacuum) on 4 vCPUs, summing to 4.8 min.", "r²SCAN relaxation in a fixed cell (36 atoms, 8 k-points, cell with vacuum, 7 steps): 87 s on 4 vCPUs (Intel Xeon Platinum 8488C).", "r²SCAN relaxation in a fixed cell, 4 runs (cell with vacuum): from 41 s (72 atoms, 8 k-points, 2 steps) to 5.0 min (90 atoms, 24 k-points, 5 steps) on 16 vCPUs (AMD EPYC), summing to 9.2 min.", "r²SCAN single point with band energies, 2 runs (cell with vacuum): 2.8 min (72 atoms, 12 k-points, bands at 29 k-points) and 7.8 min (90 atoms, 55 k-points, bands at 22 k-points) on 16 vCPUs (AMD EPYC).", "r²SCAN single point with band energies (18 atoms, 32 k-points, bands at 1 k-point): 12 s on 4 vCPUs (AMD EPYC).", "HSE06 single point with band energies (18 atoms, 32 k-points, bands at 1 k-point): 29 s on 16 vCPUs (AMD EPYC).", "HSE06 single point, 2 runs (cell with vacuum): 7.4 min (36 atoms, 6 k-points) and 51 min (54 atoms, 8 k-points) on 16 vCPUs (AMD EPYC).", "Together these used 40 vCPU-hours.", "These runs were for 6 cuts of its faces together."]}}